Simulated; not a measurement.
{"formula": "Na3Al(PO4)2", "space_group": "C2/m", "property": "band gap", "method": {"name": "HSE06, without phonons or spin–orbit coupling, but for the values that name the coupling", "program": "dft"}, "notes": ["HSE06's band edges were sought on its k-mesh, at points where the ground state's bands lie at or near their edges, and where its own levels pointed to a narrower gap. So a place that symmetry doesn't fix is usually taken from those bands, and is only rough.", "Coordinates of k are in the reciprocal axes of the conventional cell."], "values": {"band_gap_eV": 6.73, "gap_type": "indirect", "valence_top_at": "zone-boundary point k = (1, 0, 0)", "conduction_bottom_at": "Γ", "least_direct_gap_eV": 7.12, "least_direct_gap_at": "near k = (0.05, 0, 0.08)", "band_gap_with_spin_orbit_eV": 6.73}, "structure": {"cell": {"a": 8.299, "b": 5.211, "c": 6.972, "beta": 90.69}, "sites": [["Na", "2a", 0, 0, 0], ["Na", "4i", 0.3057, 0, 0.7713], ["Al", "2c", 0, 0, 0.5], ["P", "4i", 0.3464, 0, 0.2862], ["O", "4i", 0.2196, 0, 0.4441], ["O", "4i", 0.2673, 0, 0.0905], ["O", "8j", 0.0439, 0.2581, 0.6935]], "relaxed_in": "r²SCAN", "starting_structure": "a calculated one, made by putting other elements into a structure from the Materials Project or the Crystallography Open Database and relaxing it with the learned potential PET-OMat"}, "ground_state": {"method": "r²SCAN", "program": "dft", "energy_above_hull_meV_per_atom": 0, "band_gap_eV": 5.64, "magnetic_order": "none"}, "notes_on_the_results": {"notes": ["Spin–orbit coupling doesn't change the gap in r²SCAN on this structure, and so is taken not to change HSE06's."], "on_the_method": {"known_error": "In our tests on 19 crystals other than halides to which it gave over 6 eV, HSE06 missed the measured gap, mostly an edge of absorption, by 0.65 eV on average, and was usually too narrow."}}, "run_times": {"this_property": ["HSE06 single point with band energies (14 atoms, 36 k-points, bands at 3 k-points): 13 s on 16 vCPUs (AMD EPYC).", "r²SCAN+SOC single point with band energies (14 atoms, 60 k-points, with a search for the band edges over many further k-points): 8 s on 16 vCPUs (AMD EPYC).", "Together these used 5.6 vCPU-minutes.", "Of these, the runs added for a study of the band edges with spin–orbit coupling (methods run: r²SCAN+SOC) used 2.1 vCPU-minutes.", "A calculation may also rest on runs that weren't added for it."]}}